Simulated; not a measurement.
{"formula": "Na4SnGe2S6", "space_group": "C2", "property": "band gap", "method": {"name": "HSE06, without phonons or spin–orbit coupling, but for the values that name the coupling", "program": "dft", "known_error": "In our tests on 150 semiconductors to which it gave 1 to 4 eV, HSE06 missed the measured gap by 0.3 eV on average, and was up to about 1 eV too narrow in ionic ones."}, "notes": ["HSE06's band edges were sought on its k-mesh, at points where the ground state's bands lie at or near their edges, and where its own levels pointed to a narrower gap. So a place that symmetry doesn't fix is usually taken from those bands, and is only rough.", "The change that spin–orbit coupling makes to the gap is from HSE06 made self-consistent with it.", "Coordinates of k are in the reciprocal axes of the conventional cell."], "structure": {"cell": {"a": 6.89, "b": 11.91, "c": 7.661, "beta": 106.12}, "sites": [["Na", "2a", 0, 0, 0], ["Na", "2a", 0, 0.3314, 0], ["Na", "2b", 0, 0.1515, 0.5], ["Na", "2b", 0, 0.494, 0.5], ["Sn", "2a", 0, 0.6525, 0], ["Ge", "4c", 0.0619, 0.822, 0.6624], ["S", "4c", 0.2102, 0.8136, 0.2305], ["S", "4c", 0.2373, 0.9775, 0.7451], ["S", "4c", 0.2499, 0.6696, 0.755]], "relaxed_in": "r²SCAN", "starting_structure": "a calculated one from the Materials Project"}, "values": {"band_gap_eV": 2.66, "gap_type": "indirect", "valence_top_at": "near k = (0.33, 0, −0.2)", "conduction_bottom_at": "near k = (0.33, 1, −0.24)", "least_direct_gap_eV": 2.79, "least_direct_gap_at": "near k = (0.33, 1, −0.33)", "band_gap_with_spin_orbit_eV": 2.62, "least_direct_gap_with_spin_orbit_eV": 2.76}, "measured": ["Measured on Na8Sn2(Ge2S6)2 (monoclinic): band gap 2.06 eV."], "ground_state": {"method": "r²SCAN", "program": "dft", "energy_above_hull_meV_per_atom": 8, "band_gap_eV": 2.17, "band_gap_with_spin_orbit_eV": 2.14, "magnetic_order": "none"}, "run_times": {"this_property": ["HSE06 single point with band energies, 2 runs (13 atoms): 20 s (18 k-points, bands at 2 k-points) and 31 s (30 k-points, bands at 8 k-points) on 16 vCPUs (Intel Xeon).", "HSE06+SOC single point with band energies (13 atoms, 18 k-points, bands at 2 k-points): 2.4 min on 16 vCPUs (Intel Xeon).", "Together these used 51 vCPU-minutes."]}}